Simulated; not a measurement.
{"formula": "ZnO", "space_group": "P6_3mc", "property": "the gap and the moments in a hybrid functional", "method": {"name": "a hybrid functional, starting from the crystal as relaxed in r²SCAN", "program": "dft", "settings": {"hybrid": "r2SCANh"}, "run_in": "r²SCANh", "as_run": ["The DFT code calculated the crystal as relaxed in r²SCAN, with no atom moved, in r²SCANh, which has 10% exact exchange at every range, with the rest of exchange and correlation from r²SCAN."], "in_general": "Bands and any moments are made self-consistent in the hybrid from the ground state's magnetic order, with atoms held and without spin–orbit coupling. The less a crystal screens, the more exact exchange it needs. In our tests against 125 nonmagnetic solids' measured gaps, HSE06 was mostly nearer where PBE0 gave under 5 eV, which averaged 0.5 too wide. PBE0 was nearer above. Beyond 6.5 eV both fell short. The DFT code gives the levels and the moments, and our own scripts find the band edges among them."}, "notes": ["The DFT code calculated the crystal as relaxed in r²SCAN, with no atom moved, in r²SCANh, which has 10% exact exchange at every range, with the rest of exchange and correlation from r²SCAN."], "values": {"band_gap_by_r²SCANh_in_eV": 2.14}, "structure": {"cell": {"a": 3.236, "c": 5.21}, "sites": [["Zn", "2b", "1/3", "2/3", 0], ["O", "2b", "1/3", "2/3", 0.3798]], "relaxed_in": "r²SCAN", "starting_structure": "a measured one from the Crystallography Open Database"}, "notes_on_the_results": {"notes": ["Band gap (r²SCANh): 2.14 eV, direct, at Γ. r²SCAN's own gap is 1.24 eV, and direct."]}, "run_times": {"this_calculation": ["r²SCANh single point with band energies (4 atoms, 405 k-points, bands at 1 k-point): 12 s on 16 vCPUs (Intel Xeon)."]}}